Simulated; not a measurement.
{"formula": "Bi2ScInO6", "space_group": "R3", "property": "Bader charges", "method": {"name": "r²SCAN, with Bader's analysis of the density", "program": "our DFT code", "known_error": "In our tests on over 100 crystals, our DFT code's and VASP's mean charges of an element differed by 0.01 e in the median, and by about 0.3 e at most, in perchlorates, where our DFT code's match a calculation with all the electrons."}, "notes": ["A Bader charge is not an oxidation state: in a salt it's usually smaller, and in an alloy it also counts how the atoms share the space.", "Our own script averages the atoms' charges, and gives any maximum of the density on a bond between two like atoms of a non-metal or metalloid to those atoms.", "The values leave out spin–orbit coupling.", "The remaining notes are on the crystal's structure and ground state.", "With spin–orbit coupling a gap in r²SCAN is usually too narrow, so it needn't be nearer the real one than the gap without."], "values": {"mean_charges_e": {"Bi": 1.91, "Sc": 2.1, "In": 1.95, "O": -1.31}, "mean_basin_volumes_Å3": {"Bi": 19.0, "Sc": 8.6, "In": 11.8, "O": 13.8}}, "structure": {"cell": {"a": 5.806, "c": 14.532}, "sites": [["Bi", "3a", 0, 0, 0], ["Bi", "3a", 0, 0, 0.4999], ["Sc", "3a", 0, 0, 0.2148], ["In", "3a", 0, 0, 0.7156], ["O", "9b", 0.0962, 0.3575, 0.2755], ["O", "9b", 0.0968, 0.7286, 0.777]], "relaxed_in": "r²SCAN", "starting_structure": "a calculated one from the Alexandria database"}, "ground_state": {"method": "r²SCAN", "program": "our DFT code", "energy_above_hull_meV_per_atom": 31, "magnetic_order": "none"}, "notes_on_the_results": {"notes": ["The remaining notes are on the crystal's structure and ground state.", "Without spin–orbit coupling, a wide gap in r²SCAN of an oxide of Bi is typically within about 10% of the measured edge of absorption."]}, "run_times": {"this_property": ["Our DFT code, r²SCAN single point with Bader charges (10 atoms, 320 k-points): 21 s on 4 vCPUs (AMD EPYC)."]}}